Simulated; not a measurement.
{"material": "amorphous SiO₂/largely crystalline HfO₂ with an oxide layer of 50% Na and 50% Zr", "family": "dipole layers between amorphous silica and largely crystalline hafnia", "design": {"dopant": "Zr", "codopant": "Na", "share": 50}, "added_cations_1e14_per_cm2": {"Na": 3.63, "Zr": 3.63}, "method": "Learned potentials made this structure. NEP89 quenched the two films, and PET-MAD relaxed them, and then, with every mass set to 25 u, melted the middle of the stack at 5000 K, held it at 3200 K for 4.5 ps, cooled it to 1400 K in 9 ps and then to 100 K, and relaxed it. r²SCAN at 500 eV (PAW, Γ point, dipole correction) then relaxed it for up to 12 steps, towards 0.12 eV/Å. Atoms tagged 0 stayed where the potentials put them, and those tagged 2 moved as one body. The undoped stacks' and crystalline oxides' values were calculated beforehand in the DFT code, with the same PAW files. A threshold shift is the vacuum step of a blank, which is the same stack with a layer of HfO₂, less this stack's.", "check_against_measurements": "This method missed its check: for six elements, differences between mean shifts were 0.32 V off, where 0.25 was allowed and predicting no change gives 0.44. That supports a large change's direction, and not its size. The other quantities are unchecked. No measured shift was compared for Na. No measured shift was compared for Zr.", "limits": "There is no silicon channel, gate metal or fixed charge, and the layer was put at the interface by hand. The potentials have no explicit long-range electrostatics. PET-MAD's energies favour large dipoles more than r²SCAN's do, so it probably exaggerates differences between layers. The slab's free faces can set its gap. The melt's height is fixed by an assumed volume for each oxide, which the added thickness mostly repeats.", "note": "This is one small glass. Its step scatters from glass to glass by 0.6 to 1.2 V, depending on the layer, so only the mean of many is a prediction. A state's shares are as the DFT code divides it among the atoms, and another division would give other shares.", "zero_of_the_shifts": "The blank only adds HfO₂ to HfO₂, which should shift nothing, yet its vacuum step lies 0.26 ± 0.05 V from that of the stack with no layer, for an unknown cause. So the zero of these shifts is unsure by about that much, and those from the blank were mostly more negative than the measured ones.", "threshold_shift_of_all_cells_V": {"mean": -0.966, "standard_error": 0.083, "cells": 127, "mean_from_the_stack_with_no_layer": -0.701}, "r2SCAN": {"vacuum_step_hafnia_less_silica_eV": -0.983, "slab_gap_eV": 3.951, "highest_filled_state_shares": {"O": 0.94, "Si": 0.05, "Hf": 0.0, "Na": 0.01, "Zr": 0.0}, "lowest_empty_state_shares": {"O": 0.42, "Si": 0.0, "Hf": 0.35, "Na": 0.0, "Zr": 0.23}, "threshold_shift_V": -0.872, "largest_force_left_eV_per_angstrom": 0.039, "dopants": {"Na": {"effective_coordination_number": 4.33, "oxygen_bond_angstrom": 2.394, "share_of_its_oxygens_on_Si": 0.31, "share_of_its_oxygens_on_Hf": 0.56}, "Zr": {"effective_coordination_number": 5.79, "oxygen_bond_angstrom": 2.107, "share_of_its_oxygens_on_Si": 0.15, "share_of_its_oxygens_on_Hf": 0.8}}, "Si_O_Si_bridges": 46, "oxygens_on_one_Si": 4, "O_O_bonds": 0}, "structure_from_the_learned_potentials": {"cell_angstrom": [10.5, 10.5, 29.0], "elements": "O O O O O O O O O O Si O O Si O Si O Si Si Si O O Si O Si Si O O O O O O O O O Si Si Si Si O O O O Si Si Si Si O O O O O O Si O Si Si Si O Si Si O O O Si O O O O O O O Hf O O Hf O O O Hf Hf O Hf O Hf Hf Hf Hf O Hf O O Hf O O O Hf Hf Hf O O O O O O O O O O O O Hf Hf O Hf Hf O O O Hf O O Hf O O O O O Hf O O O O O O Hf O O Hf O O O O Hf O O O Na Zr Zr Na O Zr O O Na O Zr O O O Na", "tags": "000000101001100110010111001110000001011111110011010100101011101010111111111211222211112211212122112222211112221211221211111121212122122122112222111111111111111111", "positions_angstrom": [[5.554, 1.892, 6.393], [6.562, 4.452, 5.885], [10.26, 9.547, 7.831], [0.335, 1.472, 8.949], [4.855, 10.169, 7.758], [3.696, 0.195, 5.417], [9.768, 4.223, 11.883], [0.95, 10.071, 5.504], [1.09, 8.736, 12.858], [6.982, 8.707, 7.859], [5.445, 3.518, 6.688], [3.236, 7.514, 13.792], [4.687, 0.888, 11.68], [2.313, 3.588, 6.321], [0.058, 5.784, 8.096], [3.606, 6.952, 9.774], [1.783, 5.164, 12.359], [0.138, 5.9, 6.482], [1.889, 1.726, 8.553], [4.306, 7.646, 12.569], [4.656, 7.613, 8.663], [2.126, 6.919, 9.104], [1.929, 8.414, 14.253], [8.016, 3.797, 9.842], [2.177, 0.62, 5.877], [10.296, 10.442, 9.159], [7.111, 4.396, 12.274], [2.035, 0.652, 12.078], [8.328, 2.105, 11.78], [8.821, 9.131, 5.8], [3.919, 3.954, 6.23], [5.776, 3.847, 8.277], [0.394, 7.495, 6.132], [2.238, 0.575, 7.486], [6.264, 9.827, 5.617], [5.679, 10.076, 11.635], [7.304, 8.705, 6.245], [3.215, 1.497, 11.325], [0.88, 5.918, 9.47], [10.225, 6.078, 13.662], [8.849, 0.156, 9.92], [6.354, 5.737, 10.211], [3.577, 7.873, 11.119], [2.607, 4.5, 11.109], [7.601, 5.665, 6.328], [6.919, 4.729, 9.081], [8.569, 0.553, 11.478], [5.158, 9.025, 12.749], [7.612, 5.646, 7.95], [3.756, 5.421, 10.394], [9.173, 5.46, 5.881], [9.867, 0.069, 12.359], [2.057, 3.175, 7.869], [10.387, 9.056, 6.288], [0.739, 9.711, 10.297], [5.102, 0.3, 6.274], [6.684, 5.978, 11.822], [5.566, 8.991, 8.623], [1.451, 4.447, 9.954], [0.858, 10.022, 11.894], [8.325, 3.671, 11.439], [7.103, 7.134, 5.79], [5.227, 6.331, 12.526], [1.957, 2.213, 5.455], [0.164, 5.544, 12.207], [1.336, 4.87, 5.971], [5.756, 9.51, 10.131], [7.776, 7.025, 12.156], [3.216, 3.095, 11.681], [0.093, 6.444, 10.811], [2.931, 1.472, 9.744], [7.214, 10.387, 12.077], [4.893, 3.082, 18.433], [10.181, 2.155, 17.908], [1.06, 4.633, 16.3], [1.362, 7.3, 22.051], [5.623, 5.183, 15.119], [8.345, 1.761, 19.826], [8.362, 5.935, 23.526], [10.112, 4.635, 23.155], [4.864, 2.051, 22.054], [4.864, 5.932, 23.523], [10.054, 5.8, 19.482], [6.446, 1.574, 18.0], [1.571, 3.14, 17.546], [7.012, 5.648, 16.257], [6.61, 9.884, 23.153], [6.615, 4.639, 23.154], [4.991, 1.484, 15.386], [8.644, 8.672, 17.372], [6.611, 8.411, 21.761], [1.398, 7.09, 19.893], [1.361, 2.049, 22.055], [2.917, 9.703, 17.762], [1.361, 8.74, 23.576], [8.36, 0.682, 23.53], [4.83, 8.46, 18.009], [10.209, 0.593, 19.369], [10.11, 9.886, 23.154], [3.113, 3.161, 21.769], [10.112, 3.161, 21.767], [8.359, 8.741, 23.573], [4.866, 3.492, 23.58], [3.129, 7.134, 17.896], [1.455, 1.8, 19.847], [10.403, 9.728, 17.572], [8.29, 6.994, 19.924], [4.859, 0.682, 23.525], [10.112, 8.411, 21.764], [3.112, 8.412, 21.763], [7.932, 1.958, 16.001], [8.362, 7.299, 22.048], [3.1, 5.688, 19.372], [10.224, 7.05, 17.803], [4.861, 7.3, 22.049], [3.113, 4.635, 23.156], [1.212, 4.636, 19.157], [1.363, 5.931, 23.524], [4.915, 9.518, 16.259], [6.62, 5.763, 19.468], [6.779, 9.464, 17.865], [8.528, 4.567, 19.173], [1.385, 8.374, 18.233], [6.483, 4.247, 17.777], [8.363, 3.492, 23.58], [6.31, 6.888, 17.728], [10.109, 5.883, 21.568], [1.329, 9.756, 19.716], [8.362, 2.049, 22.055], [4.878, 9.814, 19.507], [1.362, 3.489, 23.583], [3.105, 0.634, 21.569], [8.435, 7.145, 15.886], [3.112, 5.884, 21.569], [10.108, 0.633, 21.57], [3.08, 0.46, 19.501], [4.862, 8.74, 23.577], [6.609, 0.634, 21.569], [6.832, 0.248, 19.537], [4.897, 7.076, 19.873], [1.359, 0.681, 23.528], [6.614, 5.884, 21.566], [6.615, 3.162, 21.766], [3.111, 9.887, 23.154], [4.799, 1.823, 20.007], [3.366, 4.288, 17.79], [1.157, 7.615, 15.444], [8.511, 8.317, 13.712], [8.282, 2.949, 17.703], [10.266, 5.99, 15.686], [10.111, 0.874, 15.687], [1.737, 1.848, 16.012], [6.575, 0.422, 16.194], [8.767, 4.562, 16.348], [3.373, 1.745, 17.908], [3.389, 5.671, 15.628], [8.241, 9.786, 15.77], [3.309, 0.548, 16.04], [8.622, 9.763, 19.381], [2.348, 9.861, 14.784], [4.886, 4.557, 19.795], [5.763, 3.272, 13.946]]}, "structure_after_r2SCAN": {"cell_angstrom": [10.5, 10.5, 29.0], "elements": "O O O O O O O O O O Si O O Si O Si O Si Si Si O O Si O Si Si O O O O O O O O O Si Si Si Si O O O O Si Si Si Si O O O O O O Si O Si Si Si O Si Si O O O Si O O O O O O O Hf O O Hf O O O Hf Hf O Hf O Hf Hf Hf Hf O Hf O O Hf O O O Hf Hf Hf O O O O O O O O O O O O Hf Hf O Hf Hf O O O Hf O O Hf O O O O O Hf O O O O O O Hf O O Hf O O O O Hf O O O Na Zr Zr Na O Zr O O Na O Zr O O O Na", "tags": "000000101001100110010111001110000001011111110011010100101011101010111111111211222211112211212122112222211112221211221211111121212122122122112222111111111111111111", "positions_angstrom": [[5.554, 1.892, 6.393], [6.562, 4.452, 5.885], [10.26, 9.547, 7.831], [0.335, 1.472, 8.949], [4.855, 10.169, 7.758], [3.696, 0.195, 5.417], [9.815, 4.366, 11.908], [0.95, 10.071, 5.504], [1.211, 8.88, 12.83], [6.982, 8.707, 7.859], [5.445, 3.518, 6.688], [3.33, 7.612, 13.744], [4.683, 0.918, 11.644], [2.313, 3.588, 6.321], [0.058, 5.784, 8.096], [3.607, 6.972, 9.748], [1.846, 5.237, 12.315], [0.138, 5.9, 6.482], [1.889, 1.726, 8.553], [4.37, 7.696, 12.499], [4.656, 7.613, 8.663], [2.151, 6.936, 9.041], [2.145, 8.675, 14.171], [8.053, 3.838, 9.838], [2.177, 0.62, 5.877], [10.296, 10.442, 9.159], [7.178, 4.482, 12.241], [1.994, 0.808, 12.015], [8.47, 2.192, 11.76], [8.821, 9.131, 5.8], [3.919, 3.954, 6.23], [5.776, 3.847, 8.277], [0.394, 7.495, 6.132], [2.238, 0.575, 7.486], [6.264, 9.827, 5.617], [5.711, 10.14, 11.597], [7.304, 8.705, 6.245], [3.237, 1.566, 11.29], [0.914, 5.946, 9.432], [10.391, 6.4, 13.535], [8.851, 0.178, 9.906], [6.373, 5.768, 10.183], [3.576, 7.904, 11.084], [2.644, 4.545, 11.075], [7.601, 5.665, 6.328], [6.919, 4.729, 9.081], [8.6, 0.633, 11.451], [5.23, 9.057, 12.683], [7.612, 5.646, 7.95], [3.785, 5.445, 10.341], [9.173, 5.46, 5.881], [9.883, 0.098, 12.322], [2.057, 3.175, 7.869], [10.387, 9.056, 6.288], [0.768, 9.732, 10.275], [5.102, 0.3, 6.274], [6.733, 6.049, 11.773], [5.566, 8.991, 8.623], [1.471, 4.477, 9.94], [0.888, 10.118, 11.851], [8.404, 3.758, 11.433], [7.103, 7.134, 5.79], [5.254, 6.363, 12.438], [1.957, 2.213, 5.455], [0.247, 5.68, 12.154], [1.336, 4.87, 5.971], [5.792, 9.543, 10.11], [7.8, 7.118, 12.107], [3.281, 3.158, 11.655], [0.148, 6.532, 10.746], [2.967, 1.517, 9.714], [7.223, 10.524, 12.046], [5.246, 3.483, 18.103], [10.52, 2.503, 17.575], [1.333, 4.952, 16.119], [1.729, 7.752, 21.685], [5.785, 5.477, 14.931], [8.672, 2.191, 19.457], [8.728, 6.386, 23.161], [10.479, 5.087, 22.79], [5.231, 2.503, 21.688], [5.231, 6.383, 23.157], [10.416, 6.164, 19.162], [6.771, 1.963, 17.628], [1.927, 3.416, 17.31], [7.263, 5.973, 15.928], [6.977, 10.335, 22.787], [6.982, 5.09, 22.788], [5.336, 1.8, 14.986], [8.953, 9.022, 17.072], [6.977, 8.863, 21.395], [1.76, 7.514, 19.526], [1.728, 2.501, 21.689], [3.27, 10.047, 17.416], [1.728, 9.192, 23.21], [8.727, 1.134, 23.165], [5.174, 8.836, 17.679], [10.552, 0.95, 19.011], [10.477, 10.337, 22.788], [3.48, 3.612, 21.404], [10.479, 3.613, 21.402], [8.726, 9.192, 23.207], [5.232, 3.943, 23.214], [3.486, 7.48, 17.537], [1.845, 2.235, 19.42], [10.713, 10.088, 17.245], [8.633, 7.418, 19.554], [5.225, 1.134, 23.16], [10.479, 8.862, 21.398], [3.479, 8.864, 21.398], [8.339, 2.271, 15.704], [8.728, 7.751, 21.683], [3.444, 6.078, 19.04], [10.516, 7.399, 17.518], [5.228, 7.751, 21.683], [3.48, 5.087, 22.79], [1.576, 5.024, 18.898], [1.73, 6.382, 23.158], [5.28, 9.884, 15.927], [6.985, 6.168, 19.123], [7.12, 9.84, 17.549], [8.883, 4.964, 18.849], [1.718, 8.734, 17.828], [6.844, 4.62, 17.478], [8.73, 3.944, 23.215], [6.603, 7.247, 17.383], [10.476, 6.334, 21.202], [1.681, 10.168, 19.335], [8.729, 2.5, 21.69], [5.219, 10.218, 19.163], [1.728, 3.941, 23.218], [3.471, 1.085, 21.204], [8.702, 7.476, 15.644], [3.479, 6.336, 21.204], [10.474, 1.085, 21.205], [3.436, 0.827, 19.146], [5.228, 9.191, 23.211], [6.976, 1.085, 21.204], [7.15, 0.668, 19.186], [5.259, 7.509, 19.53], [1.726, 1.132, 23.162], [6.98, 6.335, 21.2], [6.982, 3.614, 21.401], [3.477, 10.338, 22.788], [5.186, 2.23, 19.657], [3.68, 4.631, 17.502], [1.401, 8.017, 15.45], [8.758, 8.489, 13.498], [8.612, 3.289, 17.394], [10.517, 6.287, 15.544], [10.458, 1.234, 15.345], [2.106, 2.196, 15.711], [6.944, 0.778, 15.832], [9.038, 4.893, 16.035], [3.791, 2.078, 17.55], [3.596, 5.983, 15.522], [8.558, 10.091, 15.436], [3.678, 0.889, 15.705], [8.951, 10.189, 19.067], [2.696, 10.125, 14.519], [5.241, 4.975, 19.457], [5.569, 3.645, 13.673]]}, "run_times": ["melt and quench of 2 cells with the learned potential PET-MAD, 64 runs (162 atoms): 2,088 to 6,656 s each on 4 vCPUs (AMD EPYC, Intel Xeon).", "r²SCAN relaxation, 127 runs (162 atoms): 109 to 982 s each on 16 vCPUs (AMD EPYC, Intel Xeon).", "HSE06 single point, 4 runs (162 atoms): 477 to 1,001 s each on 16 vCPUs (AMD EPYC, Intel Xeon)."]}